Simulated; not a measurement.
{"formula": "LaRhAuGa2", "space_group": "P4/nmm", "property": "plasma frequency and Fermi velocity", "method": {"name": "r²SCAN", "program": "The DFT code and BoltzTraP2 26.3.1", "known_error": "In our tests on 28 metals, its plasma frequencies missed the measured ones by 13% in the median and were mostly too high, most of all in the magnets Fe and FeSn, at 1.7 and 2.6 times the measured."}, "notes": ["BoltzTraP2 interpolated the bands from 660 irreducible k-points. The sums over the Fermi surface are at 300 K, without spin–orbit coupling. The plasma frequency is Drude's, unscreened. All electrons are taken to have one mean free path λ, which isn't calculated. Correlations that make electrons heavier are left out."], "values": {"plasma_frequency_eV": 4.27, "rms_fermi_velocity_1e5_m_per_s": 4.25, "resistivity_times_mean_free_path_1e-16_ohm_m2": 12.3, "lowest_plasma_frequency_eV": 3.3, "highest_plasma_frequency_eV": 4.68, "resistivity_times_mean_free_path_along_best_axis_1e-16_ohm_m2": 10.1, "resistivity_times_mean_free_path_along_worst_axis_1e-16_ohm_m2": 21.5}, "structure": {"origin_choice": 2, "cell": {"a": 4.434, "c": 10.139}, "sites": [["La", "2c", 0.25, 0.25, 0.2539], ["Rh", "2c", 0.25, 0.25, 0.6155], ["Au", "2a", 0.75, 0.25, 0], ["Ga", "2b", 0.75, 0.25, 0.5], ["Ga", "2c", 0.25, 0.25, 0.8571]], "relaxed_in": "r²SCAN", "starting_structure": "a calculated one from the Open Quantum Materials Database"}, "ground_state": {"method": "r²SCAN", "program": "dft", "energy_above_hull_meV_per_atom": 45, "magnetic_order": "none"}, "notes_on_the_results": {"notes": ["The plasma frequency is 4.68 eV in the ab plane and 3.30 along c, with a root mean square of 4.27. On their own k-mesh, these sums have 0.77 states per eV and atom at the Fermi level.", "The resistivity times λ is 10.1 × 10⁻¹⁶ Ω m² in the ab plane and 21.5 along c, with a harmonic mean of 12.3."]}, "run_times": {"this_property": ["r²SCAN single point with band energies (10 atoms, 256 k-points, bands at 50 k-points): 21 s on 4 vCPUs (AMD EPYC).", "r²SCAN single point with band energies, 6 runs (10 atoms, 256 k-points): from 11 s (bands at 252 k-points) to 21 s (bands at 660 k-points) on 16 vCPUs (AMD EPYC), summing to 96 s.", "BoltzTraP2, band interpolation and Boltzmann transport, 4 runs (10 atoms, 9 bands): from 4 s (50 irreducible k-points) to 9 s (660 irreducible k-points) on 4 vCPUs (AMD EPYC), summing to 22 s.", "Together these used 28 vCPU-minutes."]}}